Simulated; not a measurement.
{"formula": "Zr6NbAu", "space_group": "I4/mmm", "property": "Bader charges", "method": {"name": "r²SCAN, with Bader's analysis of the density", "program": "our DFT code", "known_error": "In our tests on over 100 crystals, our DFT code's and VASP's mean charges of an element differed by 0.01 e in the median, and by about 0.3 e at most, in perchlorates, where our DFT code's match a calculation with all the electrons."}, "notes": ["Sites are numbered by element in the order of the structure's list, and are given only where an element's atoms differ by 0.05 e or more.", "A Bader charge is not an oxidation state: in a salt it's usually smaller, and in an alloy it also counts how the atoms share the space.", "Our own script averages the atoms' charges, and gives any maximum of the density on a bond between two like atoms of a non-metal or metalloid to those atoms.", "Electrons between the atoms, as in an electride, count as an atom's unless the density has a maximum there.", "The values leave out spin–orbit coupling."], "structure": {"cell": {"a": 4.755, "c": 15.19}, "sites": [["Zr", "4e", 0, 0, 0.241], ["Zr", "8g", 0, 0.5, 0.1141], ["Nb", "2a", 0, 0, 0], ["Au", "2b", 0, 0, 0.5]], "relaxed_in": "r²SCAN", "starting_structure": "a calculated one from the Alexandria database"}, "values": {"mean_charges_e": {"Zr": 0.41, "Nb": -0.59, "Au": -1.89}, "charges_of_unlike_sites_e": {"Zr1": -0.04, "Zr2": 0.64}, "mean_basin_volumes_Å3": {"Zr": 20.5, "Nb": 22.3, "Au": 26.6}}, "ground_state": {"method": "r²SCAN", "program": "our DFT code", "energy_above_hull_meV_per_atom": 103, "magnetic_order": "none"}, "run_times": {"this_property": ["Our DFT code, r²SCAN single point with Bader charges (8 atoms, 512 k-points): 33 s on 4 vCPUs (AMD EPYC)."]}}